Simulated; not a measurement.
{"formula": "Zn2V3O8", "space_group": "P1", "property": "infrared spectrum", "method": {"name": "r²SCAN+U (U = 1 eV on V), from the harmonic vibrations at Γ and the Born charges, with those charges from Berry phases, and with the electronic permittivity in HSE06", "program": "dft", "known_error": "In our tests of r²SCAN on 200 measured infrared and Raman lines of 41 crystals, half of the frequencies were within 1.6% and nine in ten within 7%, soft ones worst, but no intensity was compared with a measurement; none of those tests was on a magnet."}, "notes": ["In our tests HSE06's electronic permittivity was 5% below the measured one in MnO, and 7 to 25% below PBEsol+U's in four oxides.", "By symmetry, the optical modes are 36A, seen in both Raman and infrared spectra.", "The remaining notes are on the crystal's structure and ground state.", "r²SCAN+U can choose the wrong magnetic order, or give one to a crystal that really has none.", "A U can give moments to a compound with one d electron that really has none, as it does the metal SrVO₃, and VO₂, whose ions really pair.", "With a U, an order of the d orbitals can distort a crystal far more than it really does."], "caution": "Some of these results are doubtful; see the notes after them.", "values": {"infrared_active_lines": 36, "strongest_line_cm-1": 272, "its_intensity_km_per_mol": 1204, "total_intensity_km_per_mol": 14561, "highest_polar_longitudinal_frequency_cm-1": 831, "lines": [{"frequency_cm-1": 109, "symmetry": "A", "relative_intensity": 15, "raman_active": true, "kinetic_energy": "Zn 57%, V 36%"}, {"frequency_cm-1": 119, "symmetry": "A", "relative_intensity": 29, "raman_active": true, "kinetic_energy": "V 50%, Zn 41%"}, {"frequency_cm-1": 144, "symmetry": "A", "relative_intensity": 0, "raman_active": true, "kinetic_energy": "Zn 79%"}, {"frequency_cm-1": 157, "symmetry": "A", "relative_intensity": 1, "raman_active": true, "kinetic_energy": "Zn 45%, V 41%"}, {"frequency_cm-1": 181, "symmetry": "A", "relative_intensity": 20, "raman_active": true, "kinetic_energy": "Zn 44%, O 40%, V 16%"}, {"frequency_cm-1": 185, "symmetry": "A", "relative_intensity": 5, "raman_active": true, "kinetic_energy": "Zn 63%, O 22%"}, {"frequency_cm-1": 189, "symmetry": "A", "relative_intensity": 9, "raman_active": true, "kinetic_energy": "O 41%, V 31%, Zn 28%"}, {"frequency_cm-1": 226, "symmetry": "A", "relative_intensity": 55, "raman_active": true, "kinetic_energy": "V 37%, Zn 34%, O 30%"}, {"frequency_cm-1": 229, "symmetry": "A", "relative_intensity": 4, "raman_active": true, "kinetic_energy": "V 68%, O 24%"}, {"frequency_cm-1": 248, "symmetry": "A", "relative_intensity": 61, "raman_active": true, "kinetic_energy": "O 54%, V 39%"}, {"frequency_cm-1": 254, "symmetry": "A", "relative_intensity": 50, "raman_active": true, "kinetic_energy": "O 55%, V 41%"}, {"frequency_cm-1": 272, "symmetry": "A", "relative_intensity": 100, "raman_active": true, "kinetic_energy": "O 70%, Zn 16%"}, {"frequency_cm-1": 297, "symmetry": "A", "relative_intensity": 70, "raman_active": true, "kinetic_energy": "O 45%, V 38%, Zn 17%"}, {"frequency_cm-1": 324, "symmetry": "A", "relative_intensity": 99, "raman_active": true, "kinetic_energy": "O 68%, V 24%"}, {"frequency_cm-1": 345, "symmetry": "A", "relative_intensity": 29, "raman_active": true, "kinetic_energy": "O 89%", "motion": "stretches V–O"}, {"frequency_cm-1": 368, "symmetry": "A", "relative_intensity": 8, "raman_active": true, "kinetic_energy": "O 48%, V 37%"}, {"frequency_cm-1": 379, "symmetry": "A", "relative_intensity": 29, "raman_active": true, "kinetic_energy": "O 55%, V 34%"}, {"frequency_cm-1": 389, "symmetry": "A", "relative_intensity": 31, "raman_active": true, "kinetic_energy": "O 64%, V 31%"}, {"frequency_cm-1": 393, "symmetry": "A", "relative_intensity": 74, "raman_active": true, "kinetic_energy": "O 69%, V 29%", "motion": "stretches V–O"}, {"frequency_cm-1": 404, "symmetry": "A", "relative_intensity": 18, "raman_active": true, "kinetic_energy": "O 92%"}, {"frequency_cm-1": 407, "symmetry": "A", "relative_intensity": 62, "raman_active": true, "kinetic_energy": "O 54%, V 43%"}, {"frequency_cm-1": 436, "symmetry": "A", "relative_intensity": 0, "raman_active": true, "kinetic_energy": "O 93%", "motion": "stretches V–O"}, {"frequency_cm-1": 450, "symmetry": "A", "relative_intensity": 37, "raman_active": true, "kinetic_energy": "O 85%", "motion": "stretches V–O"}, {"frequency_cm-1": 458, "symmetry": "A", "relative_intensity": 25, "raman_active": true, "kinetic_energy": "O 94%", "motion": "stretches V–O"}, {"frequency_cm-1": 469, "symmetry": "A", "relative_intensity": 10, "raman_active": true, "kinetic_energy": "O 96%"}, {"frequency_cm-1": 478, "symmetry": "A", "relative_intensity": 19, "raman_active": true, "kinetic_energy": "O 96%", "motion": "stretches V–O"}, {"frequency_cm-1": 533, "symmetry": "A", "relative_intensity": 64, "raman_active": true, "kinetic_energy": "O 79%, V 20%", "motion": "stretches V–O"}, {"frequency_cm-1": 562, "symmetry": "A", "relative_intensity": 24, "raman_active": true, "kinetic_energy": "O 92%", "motion": "stretches V–O"}, {"frequency_cm-1": 583, "symmetry": "A", "relative_intensity": 29, "raman_active": true, "kinetic_energy": "O 89%", "motion": "stretches V–O"}, {"frequency_cm-1": 612, "symmetry": "A", "relative_intensity": 41, "raman_active": true, "kinetic_energy": "O 86%", "motion": "stretches V–O"}, {"frequency_cm-1": 618, "symmetry": "A", "relative_intensity": 52, "raman_active": true, "kinetic_energy": "O 86%", "motion": "stretches V–O"}, {"frequency_cm-1": 645, "symmetry": "A", "relative_intensity": 4, "raman_active": true, "kinetic_energy": "O 93%", "motion": "stretches V–O"}, {"frequency_cm-1": 652, "symmetry": "A", "relative_intensity": 76, "raman_active": true, "kinetic_energy": "O 77%, V 23%", "motion": "stretches V–O"}, {"frequency_cm-1": 677, "symmetry": "A", "relative_intensity": 10, "raman_active": true, "kinetic_energy": "O 94%", "motion": "stretches V–O"}, {"frequency_cm-1": 732, "symmetry": "A", "relative_intensity": 17, "raman_active": true, "kinetic_energy": "O 96%", "motion": "stretches V–O"}, {"frequency_cm-1": 768, "symmetry": "A", "relative_intensity": 30, "raman_active": true, "kinetic_energy": "O 86%", "motion": "stretches V–O"}]}, "structure": {"cell": {"a": 4.987, "b": 5.876, "c": 5.894, "alpha": 60.18, "beta": 89.2, "gamma": 72.54}, "sites": [["Zn", "1a", 0, 0, 0], ["Zn", "1a", 0.2793, 0.2439, 0.3809], ["V", "1a", 0.1148, 0.644, 0.677], ["V", "1a", 0.6235, 0.6022, 0.9562], ["V", "1a", 0.6321, 0.6177, 0.4164], ["O", "1a", 0.392, 0.4197, 0.5555], ["O", "1a", 0.3928, 0.8435, 0.5782], ["O", "1a", 0.3993, 0.4041, 0.0271], ["O", "1a", 0.42, 0.8452, 0.0694], ["O", "1a", 0.8636, 0.4021, 0.2879], ["O", "1a", 0.8798, 0.8292, 0.3446], ["O", "1a", 0.8825, 0.4028, 0.7869], ["O", "1a", 0.8982, 0.8279, 0.8132]], "relaxed_in": "r²SCAN+U (U = 1 eV on V)", "starting_structure": "a calculated one from the Alexandria database"}, "ground_state": {"method": "r²SCAN+U", "program": "dft", "energy_above_hull_meV_per_atom": 30, "magnetic_order": "ferrimagnetic"}, "notes_on_the_results": {"notes": ["The second strongest line, at 324 cm⁻¹, is 99% as strong as the strongest, so a small error could make them change places.", "The Born charges, as means over directions and each element's atoms, are 2.40 for Zn, 4.74 for V and −2.38 for O.", "The lines are at their harmonic, transverse frequencies. Stability away from Γ wasn't calculated. Intensities are areas, averaged over directions and for a mole of the formula as it's written. A relative one has the largest as 100. Only the main shares of the kinetic energy are given. A line with no motion named may still stretch bonds.", "The remaining notes are on the crystal's structure and ground state.", "The crystal's relaxation began in space group C2/m with 13 atoms in the primitive cell, and didn't keep that symmetry.", "Against the structure on which the magnetic orders were first compared, the lowest one's relaxation strains the crystal by up to 1.6% and shifts atoms by up to 0.14 Å."]}, "run_times": {"this_property": ["r²SCAN+U finite-difference Γ-point phonons with their ground state (13 atoms, 180 k-points, spin-polarised): 37 min on 16 vCPUs (AMD EPYC).", "r²SCAN+U single point with Berry-phase polarisation, 79 runs (13 atoms, 392 k-points, spin-polarised): 74 s to 2.7 min each on 16 vCPUs, summing to 2.5 h.", "HSE06 single point (13 atoms, 64 k-points, spin-polarised): 6.3 min on 16 vCPUs (AMD EPYC).", "HSE06 DFPT permittivity and Born charges with their ground state (13 atoms, 64 k-points, spin-polarised): 18 min on 32 vCPUs (AMD EPYC).", "Together these used 61 vCPU-hours."]}}